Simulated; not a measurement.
{"formula": "Sc2HfCuAu2Zn3", "space_group": "Amm2", "property": "Bader charges", "method": {"name": "r²SCAN, with Bader's analysis of the density", "program": "our DFT code", "known_error": "In our tests on over 100 crystals, our DFT code's and VASP's mean charges of an element differed by 0.01 e in the median, and by about 0.3 e at most, in perchlorates, where our DFT code's match a calculation with all the electrons."}, "notes": ["A Bader charge is not an oxidation state: in a salt it's usually smaller, and in an alloy it also counts how the atoms share the space.", "Our own script averages the atoms' charges, and gives any maximum of the density on a bond between two like atoms of a non-metal or metalloid to those atoms.", "Electrons between the atoms, as in an electride, count as an atom's unless the density has a maximum there.", "The values leave out spin–orbit coupling."], "structure": {"cell": {"a": 3.54, "b": 12.364, "c": 7.106}, "sites": [["Sc", "4d", 0, 0.1995, 0], ["Hf", "2a", 0, 0, 0.4008], ["Cu", "2a", 0, 0, 0.7959], ["Au", "4e", 0.5, 0.1663, 0.3014], ["Zn", "2b", 0.5, 0, 0.047], ["Zn", "4e", 0.5, 0.1244, 0.677]], "relaxed_in": "r²SCAN", "starting_structure": "a calculated one from the Open Quantum Materials Database"}, "values": {"mean_charges_e": {"Sc": 1.64, "Hf": 1.72, "Cu": -0.79, "Au": -1.82, "Zn": -0.19}, "mean_basin_volumes_Å3": {"Sc": 11.1, "Hf": 14.5, "Cu": 16.6, "Au": 26.3, "Zn": 16.5}}, "ground_state": {"method": "r²SCAN", "program": "our DFT code", "energy_above_hull_meV_per_atom": 17, "magnetic_order": "none"}, "run_times": {"this_property": ["Our DFT code, r²SCAN single point with Bader charges (9 atoms, 576 k-points): 84 s on 4 vCPUs (AMD EPYC)."]}}